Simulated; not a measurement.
{"formula": "Mg2Si", "space_group": "Fm-3m", "property": "an insulator's quasiparticle gap, as photoemission measures it", "method": {"name": "G₀W₀, starting from the crystal as relaxed in r²SCAN", "program": "dft", "settings": {"start": "HSE06"}, "as_run": ["G₀W₀ from HSE06, by the DFT code, on the structure that r²SCAN relaxed in the DFT code, with the screening's full dependence on frequency and without spin–orbit coupling or phonons."], "by_quantity": ["band gap, least direct gap: G₀W₀ from HSE06"], "in_general": "One step of many-body perturbation theory corrects a starting functional's band edges for screened exchange and correlation. Excitons, phonons and spin–orbit coupling, which usually lower absorption edges, are left out. Started from r²SCAN it averaged 0.1 eV above 24 simple solids' measured gaps, and started from HSE06 0.3, scattering by 0.2. From r²SCAN, shallow filled d levels left gaps too narrow, by 1.4 eV in CuCl and 0.5 in ZnO, probably partly because our basis is incomplete. The DFT code calculates the quasiparticle levels. Our own scripts extrapolate them in plane waves and k-points, interpolate the corrections onto the crystal's denser bands, and for heavy atoms may estimate spin–orbit coupling from its effect in r²SCAN."}, "notes": ["G₀W₀ from HSE06, by the DFT code, on the structure that r²SCAN relaxed in the DFT code, with the screening's full dependence on frequency and without spin–orbit coupling or phonons."], "values": {"band_gap_by_G₀W₀_from_HSE06_in_eV": 0.88, "least_direct_gap_by_G₀W₀_from_HSE06_in_eV": 2.69, "excess_of_the_least_direct_gap_over_the_band_gap_by_G₀W₀_from_HSE06_in_eV": 1.81}, "structure": {"cell": {"a": 6.338}, "sites": [["Mg", "8c", 0.25, 0.25, 0.25], ["Si", "4a", 0, 0, 0]], "relaxed_in": "r²SCAN", "starting_structure": "a measured one from the Crystallography Open Database"}, "notes_on_the_results": {"notes": ["Band gap by G₀W₀: 0.88 eV, indirect, from Γ to X. The least direct gap is 2.69 eV, at Γ.", "In HSE06, G₀W₀'s two edge states lie 0.56 eV apart. With bare exact exchange in place of HSE06's exchange and correlation they would lie 4.5 eV apart, so screening takes back 3.6 eV. The quasiparticles' weights Z are 0.76 at the top and 0.78 at the bottom.", "Convergence: 343 k-points, with the screening and the empty bands cut off at 100 eV, give an unconverged 0.70 eV. Extrapolating the mesh, from 128 and 343 points, changes that by +0.02 eV. Extrapolating the basis, by runs with harder PAW files and cutoffs of up to 600 eV on a coarser mesh, changes it by +0.17 eV. The numerical error is about ±0.07 eV, mostly from the basis."], "on_the_method": {"caveats": ["The numerical error is about ±0.07 eV, mostly from the basis."], "uncertainty_of_the_calculation": {"band gap": "0.07 eV"}}}, "run_times": {"this_calculation": ["G₀W₀@HSE06 quasiparticle energies with their ground state, 3 runs (3 atoms, 157 bands, 100 eV screening cutoff): from 6 s (2×2×2 k-mesh) to 2.5 min (7×7×7 k-mesh) on 4 vCPUs (Intel Xeon), summing to 3.4 min.", "G₀W₀@HSE06 quasiparticle energies with their ground state, 3 runs (3 atoms, 2×2×2 k-mesh): from 30 s (618 bands, 260 eV screening cutoff) to 5.8 min (2,136 bands, 600 eV screening cutoff) on 16 vCPUs (Intel Xeon), summing to 7.8 min.", "r²SCAN single point with band energies (3 atoms, 7×7×7 k-mesh, bands at 24 k-points): 1 s on 4 vCPUs (Intel Xeon).", "Together these used 2.3 vCPU-hours."]}}